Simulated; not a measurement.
{"formula": "CaAu6Zn6", "space_group": "P6/mmm", "property": "plasma frequency and Fermi velocity", "method": {"name": "r²SCAN", "program": "The DFT code and BoltzTraP2 26.3.1", "known_error": "In our tests on 28 metals, its plasma frequencies missed the measured ones by 13% in the median and were mostly too high, most of all in the magnets Fe and FeSn, at 1.7 and 2.6 times the measured."}, "notes": ["BoltzTraP2 interpolated the bands from 1254 irreducible k-points. The sums over the Fermi surface are at 300 K, without spin–orbit coupling. The plasma frequency is Drude's, unscreened. All electrons are taken to have one mean free path λ, which isn't calculated. Correlations that make electrons heavier are left out."], "structure": {"cell": {"a": 5.319, "c": 8.885}, "sites": [["Ca", "1a", 0, 0, 0], ["Au", "2c", "1/3", "2/3", 0], ["Au", "2d", "1/3", "2/3", 0.5], ["Au", "2e", 0, 0, 0.3383], ["Zn", "6i", 0.5, 0, 0.2488]], "relaxed_in": "r²SCAN", "starting_structure": "a calculated one from the Alexandria database"}, "values": {"plasma_frequency_eV": 5.28, "rms_fermi_velocity_1e5_m_per_s": 7.97, "resistivity_times_mean_free_path_1e-16_ohm_m2": 15.8, "lowest_plasma_frequency_eV": 4.94, "highest_plasma_frequency_eV": 5.91, "resistivity_times_mean_free_path_along_best_axis_1e-16_ohm_m2": 13.7, "resistivity_times_mean_free_path_along_worst_axis_1e-16_ohm_m2": 17.1}, "ground_state": {"method": "r²SCAN", "program": "dft", "energy_above_hull_meV_per_atom": 0, "magnetic_order": "none"}, "notes_on_the_results": {"notes": ["The plasma frequency is 4.94 eV in the ab plane and 5.91 along c, with a root mean square of 5.28. On their own k-mesh, these sums have 0.28 states per eV and atom at the Fermi level.", "The resistivity times λ is 17.1 × 10⁻¹⁶ Ω m² in the ab plane and 13.7 along c, with a harmonic mean of 15.8."]}, "run_times": {"this_property": ["r²SCAN single point with band energies (13 atoms, 320 k-points, bands at 48 k-points): 39 s on 4 vCPUs (Intel Xeon).", "r²SCAN single point with band energies, 9 runs (13 atoms, 320 k-points): from 16 s (bands at 100 k-points) to 59 s (bands at 320 k-points) on 16 vCPUs (Intel Xeon), summing to 5.5 min.", "BoltzTraP2, band interpolation and Boltzmann transport, 5 runs (13 atoms): from 18 s (5 bands, 198 irreducible k-points) to 32 s (5 bands, 1,254 irreducible k-points) on 4 vCPUs (AMD EPYC), summing to 2.0 min.", "Together these used 98 vCPU-minutes."]}}